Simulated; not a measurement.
{"formula": "Ni2Ge3O8", "space_group": "C2/m", "property": "phonon spectrum", "method": {"name": "harmonic phonons by finite displacements in r²SCAN+U", "program": "The DFT code for the forces and phonopy 4.13 for the interpolation, with our own scripts for the force constants and sums", "known_error": "In our tests of r²SCAN on magnetic insulators, mostly with a U, the highest optical frequency at Γ, without any longitudinal shift, was typically 1% from the measured one and at worst 35% (17 crystals), and the entropy, which lacks the spins' part, up to 22% too low (4)."}, "notes": ["The force constants are from frozen waves at 6 distinct wavevectors, on a superlattice that is at least 9 Å across.", "The LO–TO splitting is from Born charges and ε∞ found by perturbation theory with PBEsol+U, on the crystal as relaxed in PBEsol+U, with a U of 6.2 eV on Ni, so the longitudinal modes and the highest frequency are less sure than the rest.", "On a superlattice under 10 Å across the displacements may be off by 5% or more, since it has few of the long waves on which they rest.", "The sums over the modes are given whether or not the crystal survives to each temperature, and leave out anharmonicity, thermal expansion and the spins' part.", "An instability between the calculated wavevectors could be missed, as could a weak one to a uniform strain.", "The Debye temperature is that of a Debye spectrum with the same mean frequency, and can lie far from the usual one, which rests on the sound waves.", "The dispersion's lines are in the reciprocal axes of the conventional cell, and run from Γ up to the wave that doubles the primitive cell. A point with * is interpolated, which is least sure for the lowest branches, and can make a real mode imaginary. At ζ = 0 the longitudinal modes have their shift for that direction. On a superlattice under 10 Å across, a low mode with * can be off by half or more, as one was in our test of HfVGe.", "Wavevectors q are in the reciprocal axes of the conventional cell.", "The remaining notes are on the crystal's structure and ground state.", "In our tests on oxides of divalent Mn or Ni, the gap in r²SCAN with a U was mostly too narrow, by up to 1.8 eV.", "r²SCAN+U can choose the wrong magnetic order, or give one to a crystal that really has none."], "values": {"has_imaginary_modes": false, "highest_frequency_cm-1": 784, "optical_frequencies_at_gamma_cm-1": [164, 179, 187, 189, 209, 216, 221, 257, 258, 288, 306, 327, 347, 378, 393, 394, 398, 429, 446, 447, 449, 480, 482, 505, 539, 553, 563, 585, 615, 638, 645, 649, 651, 699, 704, 768], "frequencies_at_zone_boundary_cm-1": {"q = (1, 0, 0)": [51, 84, 149, 152, 174, 178, 183, 202, 215, 245, 245, 245, 298, 307, 330, 334, 380, 392, 398, 398, 438, 448, 451, 456, 486, 495, 496, 539, 562, 591, 601, 610, 616, 638, 660, 701, 704, 744, 772], "q = (1, 0, 1/2)": [98, 136, 144, 161, 171, 174, 179, 181, 214, 218, 231, 285, 291, 315, 334, 344, 367, 372, 379, 408, 411, 446, 447, 466, 488, 499, 530, 566, 570, 577, 602, 608, 626, 656, 660, 673, 697, 718, 784], "q = (1/2, 1/2, 0)": [110, 114, 123, 152, 161, 184, 203, 221, 228, 230, 261, 262, 283, 284, 320, 353, 355, 361, 418, 427, 432, 432, 435, 463, 494, 525, 529, 558, 569, 593, 603, 622, 626, 661, 662, 681, 702, 714, 768], "q = (1/2, 1/2, 1/2)": [118, 135, 142, 146, 179, 198, 208, 210, 215, 216, 269, 270, 286, 317, 328, 339, 344, 380, 390, 397, 409, 416, 467, 492, 512, 529, 531, 540, 544, 572, 612, 613, 628, 655, 662, 683, 703, 714, 774], "q = (0, 0, 1/2)": [119, 120, 125, 148, 162, 177, 182, 185, 208, 258, 266, 281, 285, 307, 320, 334, 367, 381, 394, 416, 416, 431, 443, 465, 483, 503, 543, 550, 574, 580, 587, 596, 627, 665, 670, 683, 714, 717, 774]}, "dispersion_cm-1": {"(ζ, 0, 0)": {"ζ = 0": [0, 0, 0, 164, 179, 187, 193, 209, 216, 221, 257, 288, 299, 306, 327, 349, 379, 393, 394, 398, 436, 447, 449, 469, 480, 482, 505, 553, 563, 577, 585, 621, 638, 645, 649, 694, 699, 736, 768], "ζ = 1/2*": [41, 55, 113, 162, 166, 178, 180, 206, 218, 235, 248, 279, 296, 309, 327, 342, 377, 384, 397, 408, 433, 451, 452, 461, 484, 487, 498, 546, 559, 587, 590, 615, 630, 642, 655, 697, 702, 740, 770], "ζ = 1": [51, 84, 149, 152, 174, 178, 183, 202, 215, 245, 245, 245, 298, 307, 330, 334, 380, 392, 398, 398, 438, 448, 451, 456, 486, 495, 496, 539, 562, 591, 601, 610, 616, 638, 660, 701, 704, 744, 772]}, "(0, ζ, 0)": {"ζ = 0": [0, 0, 0, 164, 179, 187, 189, 209, 216, 221, 258, 258, 288, 306, 327, 347, 378, 394, 395, 398, 429, 446, 447, 478, 480, 505, 539, 553, 563, 579, 615, 630, 638, 645, 651, 699, 704, 706, 768], "ζ = 1/2*": [89, 119, 125, 163, 170, 182, 185, 222, 226, 248, 250, 262, 283, 283, 323, 353, 354, 361, 418, 425, 430, 433, 451, 451, 497, 523, 537, 546, 573, 594, 613, 614, 621, 652, 670, 686, 702, 713, 769], "ζ = 1": [51, 84, 149, 152, 174, 178, 183, 202, 215, 245, 245, 245, 298, 307, 330, 334, 380, 392, 398, 398, 438, 448, 451, 456, 486, 495, 496, 539, 562, 591, 601, 610, 616, 638, 660, 701, 704, 744, 772]}, "(0, 0, ζ)": {"ζ = 0": [0, 0, 0, 164, 179, 187, 189, 209, 216, 221, 257, 260, 288, 306, 327, 366, 393, 394, 398, 409, 431, 447, 449, 480, 482, 484, 505, 553, 563, 585, 615, 626, 638, 645, 649, 691, 699, 728, 768], "ζ = 1/4*": [56, 73, 124, 169, 170, 179, 185, 189, 197, 233, 262, 265, 298, 312, 331, 345, 388, 389, 395, 408, 418, 440, 447, 470, 484, 493, 526, 550, 564, 584, 599, 613, 628, 660, 667, 679, 709, 723, 771], "ζ = 1/2": [119, 120, 125, 148, 162, 177, 182, 185, 208, 258, 266, 281, 285, 307, 320, 334, 367, 381, 394, 416, 416, 431, 443, 465, 483, 503, 543, 550, 574, 580, 587, 596, 627, 665, 670, 683, 714, 717, 774]}}, "density_of_states": {"bin_width_cm-1": 40, "percent_of_modes": [0, 1, 3, 5, 10, 7, 5, 5, 6, 6, 8, 4, 6, 5, 6, 7, 6, 6, 1, 3]}, "mean_frequency_cm-1": 412, "mean_frequency_by_element_cm-1": {"Ni": 220, "Ge": 285, "O": 508}, "debye_temperature_of_the_mean_frequency_K": 790, "widest_gap_cm-1": 18, "branch_groups": [{"branches": 38, "range_cm-1": [0, 750], "kinetic_energy_percent": {"O": 61, "Ge": 24, "Ni": 16}}, {"branches": 1, "range_cm-1": [768, 784], "kinetic_energy_percent": {"O": 96}}], "zero_point_energy_meV_per_atom": 76.6, "vibrational_free_energy_meV_per_atom": {"50 K": 77, "100 K": 76, "200 K": 70, "298 K": 57, "600 K": -16, "1000 K": -166}, "vibrational_entropy_J_per_K_mol_atoms": {"50 K": 0.6, "100 K": 2.9, "200 K": 9.2, "298 K": 15.5, "600 K": 29.9, "1000 K": 41.9}, "isochoric_heat_capacity_J_per_K_mol_atoms": {"50 K": 1.5, "100 K": 5.7, "200 K": 13.2, "298 K": 17.8, "600 K": 22.7, "1000 K": 24.1}, "isochoric_specific_heat_at_298_K_J_per_g_K": 0.499, "mean_on_site_force_constant_N_per_m": {"Ni": 196, "Ge": 446, "O": 266}, "rms_displacement_along_one_axis_at_298_K_Å": {"Ni": 0.066, "Ge": 0.058, "O": 0.068}, "rms_displacement_along_one_axis_at_0_K_Å": {"Ni": 0.039, "Ge": 0.033, "O": 0.05}, "rms_displacement_by_axis_at_298_K_Å": {"Ni": {"a": 0.066, "b": 0.061, "c": 0.072}, "Ge": {"a": 0.067, "b": 0.053, "c": 0.054}, "O": {"a": 0.072, "b": 0.064, "c": 0.067}}}, "structure": {"cell": {"a": 9.603, "b": 5.705, "c": 4.893, "beta": 97.6}, "sites": [["Ni", "4i", 0.2898, 0, 0.9388], ["Ge", "2a", 0, 0, 0], ["Ge", "4h", 0, 0.2592, 0.5], ["O", "4i", 0.1002, 0, 0.3523], ["O", "4i", 0.3939, 0, 0.6176], ["O", "8j", 0.1152, 0.2269, 0.853]], "relaxed_in": "r²SCAN+U (U = 2.4 eV on Ni)", "starting_structure": "a calculated one from the Alexandria database"}, "ground_state": {"method": "r²SCAN+U", "program": "dft", "energy_above_hull_meV_per_atom": 78, "magnetic_order": "antiferromagnetic"}, "notes_on_the_results": {"notes": ["The optical frequencies at Γ are without the shift of the longitudinal modes, which takes none above the highest.", "The zone's boundary is listed only where a wave doubles the cell. The softest mode there has 50% of its kinetic energy on Ge, 27% on O and 23% on Ni, and moves the atoms mostly along c. O moves furthest.", "The forces are those of its calculated antiferromagnetic order at 0 K."]}, "run_times": {"this_property": ["r²SCAN+U single point, 106 runs (spin-polarised): from 24 s (26 atoms, 72 k-points) to 2.7 min (52 atoms, 36 k-points) on 16 vCPUs (AMD EPYC), summing to 2.3 h.", "PBEsol+U single point, 2 runs (26 atoms, spin-polarised): 29 s (36 k-points) and 44 s (144 k-points) on 4 vCPUs.", "PBEsol+U relaxation (26 atoms, 36 k-points, spin-polarised, 6 steps): 12 s on 16 vCPUs (AMD EPYC).", "PBEsol+U single point with band energies (26 atoms, 144 k-points, bands at 102 k-points, spin-polarised): 36 s on 16 vCPUs (AMD EPYC).", "PBEsol+U single point with band energies (26 atoms, 144 k-points, bands at 6 k-points, spin-polarised): 29 s on 4 vCPUs (Intel Xeon 6975P-C).", "PBEsol+U DFPT permittivity and Born charges with their ground state (26 atoms, 75 k-points, 144-point k-mesh for the field's response in a reduced basis, spin-polarised): 10 min on 16 vCPUs (Intel Xeon).", "phonopy, phonon spectrum and thermal properties from given force constants (13 atoms): 5 s on 4 vCPUs (AMD EPYC).", "phonopy, phonon density of states from given force constants (13 atoms): 3 s on 4 vCPUs (AMD EPYC).", "phonopy, phonon dispersion from given force constants (13 atoms): 2 s on 4 vCPUs (AMD EPYC).", "Together these used 40 vCPU-hours."]}}